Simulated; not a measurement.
{"formula": "Y3ScO6", "space_group": "R-3", "property": "point defect", "of": {"defect": "Zr on Sc's site", "site": ["Sc", "3b", 0, 0, 0.5]}, "method": {"name": "HSE06 supercell at one k-point, with the atoms relaxed from where r²SCAN left them after a search in PBEsol, and corrected for its size, with r²SCAN's changes of energy in a larger supercell of 180 atoms", "program": "VASP 6.6.1, with our DFT code for the band gap and the permittivities, and pydefect 0.10.1 for the correction", "known_error": "Twenty donors' levels were 0.13 eV from measured ones on average, but the eight deeper than 0.1 eV were 0.3 off and the worst 1.2; those tests had no larger supercell and no relaxation in the hybrid."}, "notes": ["Only the nearest neighbours are listed, so longer bonds may be left out. An element's sites are numbered in the order in which the structure lists them.", "The remaining notes are on the crystal's structure and ground state.", "The gap in r²SCAN is typically 20 to 30% too narrow, by our tests."], "caution": "Some of these results are doubtful; see the notes after them.", "structure": {"cell": {"a": 9.444, "c": 10.956}, "sites": [["Y", "18f", 0.0412, 0.267, 0.2058], ["Sc", "3a", 0, 0, 0], ["Sc", "3b", 0, 0, 0.5], ["O", "18f", 0.0278, 0.1856, 0.8797], ["O", "18f", 0.0274, 0.2092, 0.4033]], "relaxed_in": "r²SCAN", "starting_structure": "a calculated one from the Materials Cloud three-dimensional crystals database, as copied in the data set Massive Atomic Diversity"}, "values": {"host_band_gap_eV": 6.19, "stable_charges": [1, 0, -1, -2, -3], "transition_levels": [{"charges": "+1/0", "above_valence_band_eV": 5.33, "below_conduction_band_eV": 0.86}, {"charges": "0/-1", "above_valence_band_eV": 5.51, "below_conduction_band_eV": 0.68}, {"charges": "-1/-2", "above_valence_band_eV": 6.01, "below_conduction_band_eV": 0.18}, {"charges": "-2/-3", "above_valence_band_eV": 6.16, "below_conduction_band_eV": 0.02}], "capture_of_a_carrier": {"charge_before": 0, "captures": "hole", "zero_phonon_line_eV": 5.33, "relaxation_energy_eV": 1.39, "mean_phonon_energy_meV": 54, "huang_rhys_factor": 25.8, "classical_barrier_to_nonradiative_capture_eV": 2.77, "emission_peak_if_radiative_eV": 3.93, "emission_width_at_300_K_eV": 0.73}}, "ground_state": {"method": "r²SCAN", "program": "our DFT code", "energy_above_hull_meV_per_atom": 0, "magnetic_order": "none"}, "notes_on_the_results": {"notes": ["Charges from +1 to −3 were calculated, in a supercell of 80 atoms whose images lie 11.0 Å apart. There, at one mean-value k-point, away from Γ, VASP relaxed 39 defect structures with PBEsol, and then, with r²SCAN, the best at each charge that the defect held. A relaxation stops, often at its first step in the second functional, once it is predicted to gain under 4 meV more in the first or 8 meV in the second, and that gain is counted. One that runs out of steps may have up to 50 meV left. The size correction (after Kumagai and Oba) uses a static permittivity of 12.2 to 13.6 by axis. Each of two sites of Sc had its own search through the charges. The numbers here are for the site Sc2, on which the defect costs least in r²SCAN, to within 0.05 eV, at a charge of 0.", "VASP then relaxed the perfect cell and five of the defect's structures in HSE06, on the same lattice. The perfect cell's atoms moved by up to 0.01 Å, which gained 0.01 eV, and the defect's structures were given the same moves beforehand. The valence-band top is the perfect cell's highest level, moved by r²SCAN's step from its k-point to the true top. The gap of 6.19 eV is HSE06's by our DFT code on r²SCAN's structure, less the 0.03 eV by which relaxing narrowed it at the cell's k-point.", "With r²SCAN, VASP also relaxed the states that are stable or nearly so in a larger supercell, of 180 atoms whose images lie 14.5 Å apart, and corrected them likewise. That changed their energies by 0.00 eV at +1, +0.02 eV at 0, +0.08 eV at −1, +0.08 eV at −2 and +0.24 eV at −3. HSE06 wasn't run in that cell, and its energies at those charges are given the same changes. A still larger cell might move a level by up to as much again, either way.", "As the Fermi level rises through the gap, the defect's charge goes from +1 to 0, then −1, then −2, then −3. (+1/0) lies 5.33 eV above the valence-band top and 0.86 eV below the conduction-band bottom. (0/−1) lies 5.51 eV above the valence-band top and 0.68 eV below the conduction-band bottom. (−1/−2) lies 6.01 eV above the valence-band top and 0.18 eV below the conduction-band bottom. (−2/−3) lies 6.16 eV above the valence-band top and 0.02 eV below the conduction-band bottom.", "Counting from the valence-band top, the study from r²SCAN's energies, in HSE06's gap of 6.22 eV on r²SCAN's structure, has (+1/0) at 5.24 eV; (0/−1) at 5.48 eV; (−1/−2) at 5.94 eV; (−2/−3) at 6.12 eV.", "At a charge of +1, it has 6 O at 2.11 Å, where Sc had 6 O at 2.14 Å. At a charge of 0, with one unpaired electron and 59% of the atoms' spin on one Zr, it has 6 O at 2.13 to 2.21 Å, where Sc had 6 O at 2.14 Å. At a charge of −1, it has 6 O at 2.12 to 2.28 Å, where Sc had 6 O at 2.14 Å, and lies 0.3 Å off the site. At a charge of −2, with one unpaired electron and 60% of the atoms' spin on one Zr and one Y, it has 6 O at 2.14 to 2.40 Å, where Sc had 6 O at 2.14 Å, and lies 0.4 Å off the site. At a charge of −3, it has 6 O at 2.12 to 2.29 Å, where Sc had 6 O at 2.14 Å, and lies 0.3 Å off the site.", "The defect's own relaxation in HSE06 gained 0.01 eV at +1, 0.01 eV at 0, 0.01 eV at −1, 0.01 eV at −2 and 0.01 eV at −3.", "At a charge of 0 the defect can capture a hole from the valence-band top, which frees 5.33 eV. The atoms then move, by 2.9 amu^½ Å in mass-weighted distance, and give 1.39 eV to phonons, so the emission peaks at 3.93 eV. Of that relaxation, 0.37 eV is the correction for the cell's size, mostly for the ions' polarisation beyond it. The motion and its forces are only those within the cell. By the forces that set off that motion, the phonons' mean energy is 54 meV, and so the Huang–Rhys factor is 26. That makes the band 0.65 eV wide at half its height in the cold, and 0.73 eV at 300 K. The two states' parabolas cross 2.8 eV up, which is the classical barrier to capture without light. Any error in HSE06's gap passes into these energies. Stiff modes rule the phonons' mean energy, so the Huang–Rhys factor is a lower bound. In our one test, HSE06 put the emission of C in GaN 0.6 eV too low.", "Where Zr has a partly filled d or f shell, its levels are less sure, since its starting structures and spins are r²SCAN's, and a hybrid too can misplace such a shell. That near the conduction-band bottom, and at so high a charge, (−1/−2) and (−2/−3) may not lie in the gap at all, given the error of the correction for the cell's size.", "The levels on the other site are only for information, and are from r²SCAN's energies in the first supercell, counted from HSE06's valence-band top. On Sc1 it costs 0.18 eV more in mid-gap, and has (+1/0) at 5.02 eV; (0/−2) unsettled at 6.04 eV; (−2/−3) at 6.15 eV.", "The charges 0 and −2 are stable by 0.09 eV at most, which is within this method's error, so they may not all be stable. In the study in r²SCAN, the last electron at a charge of −2 and −3 is bound hardly more deeply, if at all, than one that traps itself in the perfect crystal, which gains 0.56 eV with its self-interaction avoided. So it may belong or pass to the host, and those charges may not be stable. HSE06 often makes so wide a gap too narrow, by a few tenths of an eV or, in the widest, by over 2 eV, so levels may lie further from one edge or both than is given, and one just inside the true gap may be missed."]}, "run_times": {"this_property": ["Our DFT code, r²SCAN single point (20 atoms, 54 k-points): 10 s on 4 vCPUs (Intel Xeon 6975P-C).", "Our DFT code, HSE06 single point with band energies (20 atoms, 3×3×3 k-mesh, bands at 6 k-points): 87 s on 16 vCPUs (AMD EPYC).", "Our DFT code, r²SCAN single point with band energies (20 atoms, 81 k-points, bands at 4 k-points): 8 s on 4 vCPUs (AMD EPYC 9R45).", "Our DFT code, r²SCAN DFPT Γ-point phonons, permittivity and Born charges with their ground state (20 atoms, 54 k-points, further k-points of its own for the field's response): 1.7 min on 16 vCPUs (Intel Xeon).", "pydefect, finite-size charge corrections, 55 runs: 2 to 4 s each on 4 vCPUs, summing to 2.4 min.", "Its runs, timed or not, include those on the perfect crystal, and the semilocal search for the defect's structures."]}}